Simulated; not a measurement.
{"series": "Guests making the same hops into vacancies of amorphous Cu₅₀Zr₅₀, in which only the guest changes", "guest": "Ti", "host": "amorphous Cu₅₀Zr₅₀", "what": "One Ti atom on a site of Cu or Zr, hopping into a vacancy of that site's element beside it. A real glass needn't diffuse by vacancies, which can close up, above all when it's warm.", "method": "Plane-wave PAW DFT in our DFT code, in neutral cells at the host's own lattice, with a Gaussian smearing of 0.1 eV and no vibrational terms. r²SCAN relaxed the atoms to about 0.025 eV/Å, and ran climbing-image elastic bands to 0.06, at the one k-point (¼, ¼, ¼) and without the program's default test that a top has only one unstable direction. Its energies are single points with a search for lower electronic states, on a shifted 2×2×2 mesh, with a smooth cutoff centred on 510 eV, and are extrapolated to no smearing. PBEsol and RPBE have the same structures, scaled to the host's volume in that functional, with no relaxation or search of their own, so a very low barrier can come out negative. They start from r²SCAN's state, or for a foreign guest from V to Ni afresh, with a moment on it.", "search": "The learned potential PET-MAD-S 1.6 tried 96 random vacancies, each with up to three of its nearest like atoms. 54 stayed open at both ends of a hop with a barrier, and each took its easiest such hop. r²SCAN ran 12 of them for the host's own atom, and these are among those that it confirmed. So they aren't a fair sample of all its sites, and probably favour that atom over a guest. A guest starts from that atom's band. The potential also relaxed three bowed paths for it, and r²SCAN ran the lowest that went another way, if that was about as low. Other neighbours' hops, and the vacancy's way back round the guest, weren't tried.", "definitions": "The substitution energy is that of exchanging a host atom for the guest, with both elements as reservoirs. It and the binding count from any lower state to which the host relaxed once its atom was put back (host_settled_by_eV). A vacancy's formation energy is against its own element too. The binding is positive where the guest makes the vacancy cheaper to form. The barrier is the path's top over its start. The activation over the host's own atom is the guest's barrier, less that atom's on the same hop and less the binding. An element's reference is its crystal, relaxed in each functional: hexagonal close-packed Ti; face-centred cubic Cu; hexagonal close-packed Zr. A rate is (kT/h) exp(−barrier/kT), with that prefactor assumed, for a guest that is already at the start. It ignores the hop back, and so is no rate of diffusion. Neighbours lie within 0.45 Å of the sum of the two covalent radii. Charges and volumes are Bader's, and are null where the program warned of unstable basins at or beside the guest, and for Be, whose charges proved erratic. Moments are Hirshfeld's, and in a host that is otherwise no magnet a small one on the cell alone may be an artefact. atoms_near lists those within 3.6 Å of the guest, by their x, y and z from it in Å. band is at the one k-point, and gives each image's distance of the guest from its start in Å, and its energy in eV. Of the other bands, an unfinished one was usually stopped as too high, so its top is no saddle, and one to no well ends under 0.05 eV below its top. band's_warnings are the program's own codes. estimated_change_at_a_relaxed_volume_eV comes from the pressures and the bulk modulus, and isn't included in any value.", "lab_check": "This missed its check. In 14 cases in glasses of metals alone, changes between guests in the main method's mean activation over the host's own atom were set against those in measured activation energies of diffusion (Hahn et al., 1987; Dörner and Mehrer, 1991; Sharma et al., 1994; Faupel et al., 2003). They were off by a mean of 0.28 eV, or 99% of their measured size, and 3 of the 6 over 0.3 eV had the right sign. No barrier, binding, substitution energy or vacancy's energy was checked by itself.", "known_errors": "Sites differ, and one guest's barriers in one host scatter by a median 60% of their mean. A missed path leaves a barrier too high. Twice as many bowed paths from another seed moved 48 barriers by a mean of 0.000 eV (0.0% of their mean size). Going from the one k-point to the mesh moved 1309 barriers of voids and vacancies by a mean of 0.05 eV (5% of their mean size), and a 3×3×3 mesh then moved 16 voids' barriers by a mean of 0.02 eV (1% of their mean size). VASP's r²SCAN, on the same structures, differed from 23 barriers by a mean of 0.005 eV (0.5% of their mean size). The test of a top's order left 13 voids' barriers unchanged, 12 of them in metallic glasses. Three more, in trial cells of nitrides, gave no comparison, as the repeat found a lower start. No larger cell was tried.", "the_host": {"cells": "3 periodic cells with no surface, chosen from four or five for a low energy and no strong Bragg peak, though so small a cell can be partly ordered or demixed. Learned potentials quenched them from the melt (NEP89, under 1 GPa, at about 1 and 6 K/ps). The learned PET-MAD-S 1.6 annealed each briefly and kept whichever of 530 or more local disturbances, swaps of unlike atoms among them, lowered it, and r²SCAN relaxed it to about zero stress. Such a glass can still settle further, and a deposited film can be more porous, less pure or crystalline.", "atoms_in_a_cell": {"Cu": 50, "Zr": 50}, "in_r²SCAN_without_spin": {"density_g_cm3": 7.39, "one_cell's_rough_bulk_modulus_GPa": 120, "states_at_the_Fermi_level_per_eV_and_atom": 0.82}}, "over_the_hops": {"on_Cu_sites": {"substitution_energy_eV": {"count": 3, "mean": {"r²SCAN": 0.9, "PBEsol": 0.79, "RPBE": 0.76}, "r²SCAN's_range": [0.5, 1.2], "r²SCAN's_standard_error": 0.21, "methods'_agreement_beyond_0.05_eV": {"on_each_member's_sign": {"agree": 3, "disagree": 0}, "on_each_pair's_order": {"agree": 3, "disagree": 0}}}, "binding_to_the_vacancy_eV": null, "barrier_eV": null, "activation_over_the_host's_own_atom_eV": null}, "on_Zr_sites": {"substitution_energy_eV": {"count": 1, "mean": {"r²SCAN": 0.2, "PBEsol": 0.24, "RPBE": 0.25}, "methods'_agreement_beyond_0.05_eV": {"on_each_member's_sign": {"agree": 1, "disagree": 0}}}, "binding_to_the_vacancy_eV": {"count": 1, "mean": {"r²SCAN": -0.19, "PBEsol": -0.28, "RPBE": -0.22}, "methods'_agreement_beyond_0.05_eV": {"on_each_member's_sign": {"agree": 1, "disagree": 0}}}, "barrier_eV": {"count": 1, "mean": {"r²SCAN": 0.55, "PBEsol": 0.43, "RPBE": 0.46}, "methods'_agreement_beyond_0.05_eV": {"on_each_member's_sign": {"agree": 1, "disagree": 0}}}, "activation_over_the_host's_own_atom_eV": {"count": 1, "mean": {"r²SCAN": 0.47, "PBEsol": 0.46, "RPBE": 0.39}, "methods'_agreement_beyond_0.05_eV": {"on_each_member's_sign": {"agree": 1, "disagree": 0}}}}}, "hops": [{"hop": 1, "cell": 1, "between_sites_of": "Cu", "no_barrier": "The guest hardly rests at its start, as its path rises by under 0.05 eV, on the band or in the single points.", "no_binding": "The pair falls from its start with hardly any barrier, so that is no resting place.", "substitution_energy_eV": {"r²SCAN": 0.99, "PBEsol": 0.89, "RPBE": 0.86}, "barrier_of_the_host's_own_atom_eV": {"r²SCAN": 0.57, "PBEsol": 0.59, "RPBE": 0.5}, "vacancy's_formation_energy_with_no_guest_eV": {"r²SCAN": 0.63, "PBEsol": 0.57, "RPBE": 0.49}, "in_r²SCAN": {"with_no_vacancy": {"distance_from_the_site_Å": 0.2, "neighbours": {"Cu": {"count": 5, "shortest_Å": 2.46, "mean_Å": 2.78}, "Zr": {"count": 6, "shortest_Å": 2.78, "mean_Å": 2.86}}, "charge_e": null, "moment_μB": 0.6, "cell's_moment_μB": 0.9, "moment's_size_in_each_method_μB": {"r²SCAN": 0.6, "PBEsol": 0.0, "RPBE": 0.0}}, "at_the_start": {"neighbours": {"Cu": {"count": 5, "shortest_Å": 2.68, "mean_Å": 2.86}, "Zr": {"count": 7, "shortest_Å": 2.76, "mean_Å": 3.04}}, "charge_e": 0.59, "volume_Å³": 14.9, "moment_μB": 1.1, "cell's_moment_μB": 1.7, "moment's_size_in_each_method_μB": {"r²SCAN": 1.1, "PBEsol": 0.0, "RPBE": 0.7}, "atoms_near": "Cu -0.06 1.47 -2.24; Cu -2.03 0.67 1.65; Zr 2.22 -1.59 0.36; Zr -2.40 0.83 -1.12; Cu -0.76 -2.29 -1.42; Zr 1.82 2.24 -0.37; Cu -1.12 2.76 0.16; Zr -2.12 -2.00 0.87; Zr 0.25 -1.04 2.88; Cu 2.30 0.80 1.96; Zr -0.02 2.16 2.51; Zr 2.25 -0.18 -2.61"}}}, {"hop": 2, "cell": 1, "between_sites_of": "Zr", "doubts": ["Some of these results are doubtful; see the notes after them."], "barrier_eV": {"r²SCAN": 0.55, "PBEsol": 0.43, "RPBE": 0.46}, "end_over_start_eV": {"r²SCAN": 0.03, "PBEsol": -0.04, "RPBE": -0.02}, "substitution_energy_eV": {"r²SCAN": 0.2, "PBEsol": 0.24, "RPBE": 0.25}, "binding_to_the_vacancy_eV": {"r²SCAN": -0.19, "PBEsol": -0.28, "RPBE": -0.22}, "activation_over_the_host's_own_atom_eV": {"r²SCAN": 0.47, "PBEsol": 0.46, "RPBE": 0.39}, "barrier_of_the_host's_own_atom_eV": {"r²SCAN": 0.26, "PBEsol": 0.25, "RPBE": 0.29}, "vacancy's_formation_energy_with_no_guest_eV": {"r²SCAN": 2.32, "PBEsol": 2.31, "RPBE": 2.01}, "log10_of_the_hop's_rate_per_s": {"100 °C": {"r²SCAN": 5.5, "PBEsol": 7.1, "RPBE": 6.7, "spread": 1.6}, "400 °C": {"r²SCAN": 9.0, "PBEsol": 9.9, "RPBE": 9.7, "spread": 0.9}}, "in_r²SCAN": {"with_no_vacancy": {"distance_from_the_site_Å": 0.1, "neighbours": {"Cu": {"count": 7, "shortest_Å": 2.67, "mean_Å": 2.84}, "Zr": {"count": 8, "shortest_Å": 2.97, "mean_Å": 3.25}}, "charge_e": 0.97, "volume_Å³": 13.4, "moment_μB": 0.9, "cell's_moment_μB": 1.1, "moment's_size_in_each_method_μB": {"r²SCAN": 0.9, "PBEsol": 0.0, "RPBE": 0.2}}, "at_the_start": {"neighbours": {"Cu": {"count": 7, "shortest_Å": 2.62, "mean_Å": 2.85}, "Zr": {"count": 6, "shortest_Å": 3.03, "mean_Å": 3.19}}, "charge_e": 0.99, "volume_Å³": 14.2, "moment_μB": 1.1, "cell's_moment_μB": 1.5, "moment's_size_in_each_method_μB": {"r²SCAN": 1.1, "PBEsol": 0.0, "RPBE": 0.6}}, "at_the_top": {"neighbours": {"Cu": {"count": 5, "shortest_Å": 2.56, "mean_Å": 2.77}, "Zr": {"count": 4, "shortest_Å": 2.95, "mean_Å": 3.22}}, "charge_e": 1.02, "volume_Å³": 15.4, "moment_μB": 0.9, "cell's_moment_μB": 1.4, "moment's_size_in_each_method_μB": {"r²SCAN": 0.9, "PBEsol": 0.0, "RPBE": 0.3}, "atoms_near": "Cu -0.44 -1.95 1.60; Cu 1.13 2.16 -1.00; Cu 0.37 -1.07 -2.46; Cu -0.95 2.54 0.29; Zr 1.60 -2.45 -0.37; Zr -2.12 0.66 1.95; Cu -1.80 0.16 -2.68; Zr 2.97 0.15 -1.35; Cu 0.02 2.09 2.70; Cu 1.07 1.04 -3.25"}, "moving_most_across_the_top": "the guest", "at_the_end": {"neighbours": {"Cu": {"count": 7, "shortest_Å": 2.54, "mean_Å": 2.78}, "Zr": {"count": 6, "shortest_Å": 3.04, "mean_Å": 3.24}}, "charge_e": 1.11, "volume_Å³": 13.2, "moment_μB": 0.8, "cell's_moment_μB": 1.3, "moment's_size_in_each_method_μB": {"r²SCAN": 0.8, "PBEsol": 0.0, "RPBE": 0.0}}, "jump_Å": 2.91, "neighbours_left_behind": 8, "other_atoms_that_moved_over_1_Å": [], "band": [[0.0, 0.0], [0.3, 0.05], [1.0, 0.33], [1.7, 0.47], [2.4, 0.33], [2.8, 0.12], [2.9, 0.05]], "moved_with_spin": false, "rise_in_the_cell's_pressure_from_start_to_top_GPa": -0.09, "estimated_change_at_a_relaxed_volume_eV": {"barrier": -0.01}}, "notes_on_the_results": {"doubts": ["The guest's searched moment is over 1 μB from its moment under the settings in which the atoms were moved."]}}, {"hop": 3, "cell": 2, "between_sites_of": "Cu", "no_barrier": "Beside this guest, a host atom (Zr) moved into the vacancy, so the guest doesn't make this hop.", "no_binding": "The vacancy didn't stay open beside this guest.", "substitution_energy_eV": {"r²SCAN": 0.5, "PBEsol": 0.33, "RPBE": 0.33}, "barrier_of_the_host's_own_atom_eV": {"PBEsol": 1.83}, "vacancy's_formation_energy_with_no_guest_eV": {"PBEsol": 1.41, "RPBE": 1.33}, "in_r²SCAN": {"with_no_vacancy": {"distance_from_the_site_Å": 0.1, "neighbours": {"Cu": {"count": 3, "shortest_Å": 2.55, "mean_Å": 2.9}, "Zr": {"count": 9, "shortest_Å": 2.74, "mean_Å": 2.96}}, "charge_e": null, "moment_μB": 0.0, "cell's_moment_μB": 1.2}, "at_the_start": {"neighbours": {"Cu": {"count": 1, "shortest_Å": 2.73, "mean_Å": 2.73}, "Zr": {"count": 9, "shortest_Å": 2.76, "mean_Å": 2.88}}, "charge_e": null, "moment_μB": 0.0, "cell's_moment_μB": 1.7}}}, {"hop": 4, "cell": 3, "between_sites_of": "Cu", "no_barrier": "From both sites the guest relaxed to within 1 Å of one place, so it makes no hop between them.", "no_binding": "The guest's places with and without the vacancy are 1.8 Å apart, so the difference between two sites might count as binding.", "doubts": ["At the start, the guest lies over 1 Å from its place in the hop of the host's own atom."], "substitution_energy_eV": {"r²SCAN": 1.2, "PBEsol": 1.14, "RPBE": 1.1}, "barrier_of_the_host's_own_atom_eV": {"r²SCAN": 0.12, "PBEsol": 0.07, "RPBE": 0.08}, "in_r²SCAN": {"with_no_vacancy": {"distance_from_the_site_Å": 0.1, "neighbours": {"Cu": {"count": 4, "shortest_Å": 2.5, "mean_Å": 2.72}, "Zr": {"count": 7, "shortest_Å": 2.61, "mean_Å": 2.9}}, "charge_e": null, "moment_μB": 0.0, "cell's_moment_μB": 0.8}, "at_the_start": {"neighbours": {"Cu": {"count": 4, "shortest_Å": 2.75, "mean_Å": 2.9}, "Zr": {"count": 8, "shortest_Å": 2.85, "mean_Å": 3.05}}, "charge_e": null, "moment_μB": 0.6, "cell's_moment_μB": 0.8, "moment's_size_in_each_method_μB": {"r²SCAN": 0.6, "PBEsol": 0.0, "RPBE": 0.0}}}}], "run_times": ["r²SCAN relaxations and elastic bands in our DFT code, for a hop into a vacancy, 6 runs (99 atoms): 17 to 47 s each on one H100.", "searches for lower electronic states, and single points in r²SCAN, PBEsol and RPBE, in our DFT code, 6 runs (99 to 100 atoms): 63 to 304 s each on one H200.", "a search for paths on the learned potential PET-MAD-S 1.6, 4 runs (99 atoms): 57 to 759 s each on 4 vCPUs (AMD EPYC).", "searches for lower electronic states, and single points in r²SCAN, PBEsol and RPBE, in our DFT code, 9 runs (99 to 100 atoms): 48 to 229 s each on one H100.", "r²SCAN relaxations in our DFT code, of a guest on the host's site, 4 runs (100 atoms): 222 to 409 s each on 8 vCPUs (AMD EPYC, Intel Xeon).", "r²SCAN relaxations and elastic bands in our DFT code, for a hop into a vacancy, 2 runs (99 atoms): 30 to 34 s each on one H200.", "r²SCAN relaxation of an element's crystal in our DFT code, 3 runs (1 to 2 atoms): 9 to 12 s each on 8 vCPUs (AMD EPYC).", "PBEsol relaxation of an element's crystal in our DFT code, 3 runs (1 to 2 atoms): 7 to 8 s each on 8 vCPUs (AMD EPYC).", "RPBE relaxation of an element's crystal in our DFT code, 3 runs (1 to 2 atoms): 8 to 9 s each on 8 vCPUs (AMD EPYC)."]}